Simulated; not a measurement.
{"formula": "Sc3SiN", "space_group": "Cmcm", "property": "magnetic ground state among collinear orders", "method": {"name": "r²SCAN", "program": "dft", "known_error": "On metals with no moment on V to Ni or in an f shell in our tests, it told rightly whether a magnet has a net moment or is an antiferromagnet in 4 of 7, gave moments to 7 of 18 that have no magnetic order, and made weak magnets' moments several times too large. Its competing phases and elements may have used any of our builds. Put on one zero, their energies agreed within 0.13 meV per atom in nine of ten, but about one magnetic run in fifty ended in another state."}, "notes": ["The moments are spins alone, and a site's is that within a sphere whose radius is about 0.4 of its atom's shortest bond.", "A label such as Sc1 counts that element's sites, in the structure's order."], "caution": "Some of these results are doubtful; see the notes after them.", "values": {"magnetic_order": "antiferromagnetic", "kind_of_order_is_decided_in_this_method": true, "net_moment_μB_per_formula_unit": 0.0, "site_moments_μB": {"Sc1": [0.08, -0.08], "Sc2": [0.11, -0.11, 0.06, -0.06], "Si": [0.02, -0.02]}, "list_of_orders": [{"order": "the ground state's order (spins opposed in half of the Sc2–Sc2 pairs at 2.98 Å, none at 3.35 Å, half at 3.37 Å, all of the Sc1–Sc2 pairs at 4.10 Å, half of the Sc1–Sc1 pairs at 4.46 Å and half of the Sc2–Sc2 pairs at 4.48 Å)", "energy_meV_per_magnetic_atom": -3.1}, {"order": "spins opposed in none of the Sc2–Sc2 pairs at 2.98 Å, none at 3.35 Å, all at 3.37 Å, all of the Sc1–Sc2 pairs at 4.10 Å, none of the Sc1–Sc1 pairs at 4.46 Å and none of the Sc2–Sc2 pairs at 4.48 Å", "energy_meV_per_magnetic_atom": -1.1}, {"order": "parallel spins", "energy_meV_per_magnetic_atom": 0}, {"order": "spins opposed in all of the Sc2–Sc2 pairs at 2.98 Å, none at 3.35 Å, all at 3.37 Å, none of the Sc1–Sc2 pairs at 4.10 Å, all of the Sc1–Sc1 pairs at 4.46 Å and all of the Sc2–Sc2 pairs at 4.48 Å", "energy_meV_per_magnetic_atom": 0.6}]}, "structure": {"cell": {"a": 3.324, "b": 11.378, "c": 8.66}, "sites": [["Sc", "4c", 0, 0.0486, 0.25], ["Sc", "8f", 0, 0.3734, 0.0462], ["Si", "4c", 0, 0.7448, 0.25], ["N", "4a", 0, 0, 0]], "relaxed_in": "r²SCAN", "starting_structure": "a calculated one from the Alexandria database"}, "ground_state": {"method": "r²SCAN", "program": "dft", "energy_above_hull_meV_per_atom": 69}, "notes_on_the_results": {"notes": ["By their coarse meshes of k-points, the list's energies can be several meV off.", "Spins are opposed in half of the Sc2–Sc2 pairs at 2.99 Å and in none of the Sc1–Sc2 pairs at 3.14 Å. The pairs that N bridges at over 140° are Sc–N–Sc at 4.47 Å (180°), half opposed. Each spin is spread over several atoms or lies between them. The spin density's absolute value adds up to 0.85 μB per formula unit, and the moments within atomic spheres, without their signs, to 0.28. The state that counts as parallel spins has a net moment of 0.40 μB per formula unit. DFT often gives a metal weak moments that the real one lacks, so this one's may not be real.", "This is the lowest state found from 16 collinear starts. The list's distances and energies, per Sc, are from rougher runs with fewer k-points, on the structure relaxed from parallel spins. With the two compared states relaxed and with the full k-points, this state lies 4.5 meV per Sc below parallel spins. Most of the moment lies outside the spheres of the atoms that count as magnetic, so these energies aren't couplings between those atoms' spins. The list leaves out the starts that lost their opposed spins, or that were compared only on other k-points, and some higher states."]}}